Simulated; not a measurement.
{"property": "hyperfine couplings of a paramagnetic defect, as ESR and ENDOR would see them", "host": "monoclinic ZrO₂", "formula": "ZrO2", "defect": "Mg on a site of Zr next to Ta on a site of Zr", "symbol": "Mg_Zr–Ta_Zr", "charge": 0, "spin_S": "1/2", "method": "Every coupling is calculated by DFT, and not measured, in the plane-wave PAW program VASP 6.6.1 (a patched build), with the tensors as in Szász, Hornos, Marsman and Gali (Phys. Rev. B 88, 075202). Each is under its method's name: the screened hybrid HSE06; DD-PBE0, an unscreened hybrid with a share of 1/ε∞ = 0.206 of exact exchange (with ε∞ from r²SCAN in our DFT code); the meta-GGA r²SCAN; or the GGA PBEsol. With less exact exchange a trapped carrier tends to spread further. The cell has 144 sites, on r²SCAN's lattice from our DFT code, with the Γ point alone, a cutoff of 405 eV and the PAW files Mg_pv, O, Ta_sv_GW and Zr_sv_GW. The starting structure and the spin came from an earlier search over sites, shapes and spins, in r²SCAN and HSE06 in our DFT code. HSE06 relaxed it at that spin, aiming at forces under 0.05 eV/Å. Each method was then made self-consistent at that one structure and spin, from HSE06's orbitals. The contact term includes VASP's perturbative term for the core's polarisation at O, which VASP finds with a GGA's potential in every method. It leaves out the frozen core's polarisation at Mg, Ta and Zr. No quadrupole coupling is given for Ta, as the field gradient there depends too much on the PAW file or on spin–orbit coupling. The calculation is scalar-relativistic, with no spin–orbit coupling, and so has no g shift and no orbital term. It has no vibrations either. Nuclear spins, moments and abundances are from EasySpin's table, after Stone (IAEA INDC(NDS)-0658 and 0650).", "lab_check": "For nuclei other than transition-metal guests' own, the method passed its check against 73 measured couplings of 45 centres: HSE06's median error in a coupling's size was 7%, with 65 within 30%. DD-PBE0's was 7%, r²SCAN's 10% and PBEsol's 19%. HSE06's median error in 16 measured quadrupole couplings' sizes was 8%, and 58 of 71 centres had the point group of their source's model. Signs weren't checked, and many of the measured values were read from abstracts or from others' tables. Another 8 measured centres have no finished calculation.", "known_error": "In tests in HSE06 on a few centres, the largest coupling of the atom with the most spin changed by up to 7% in a cell twice as large (5 centres, in SiC, AlN, Si₃N₄ and HfO₂), by up to 3% with a higher cutoff and finer grids (9 centres), and by under 1% when relaxed further (10). In the first two of those tests, weaker couplings changed by up to 11% and 6%. All of those were at the Γ point. For five more centres in smaller cells of InGaZnO₄, In₂O₃ and ZnO, three of them at a mean-value point, the higher cutoff and finer grids changed none by over 4%. In narrower gaps the spin reaches further, and the errors are larger: for Se⁺ in Si, in PBEsol, 512 sites on a mesh changed the nearest Si's coupling by about 20%, and a weaker one by over a factor of two. Each PAW file was tested on a few small radicals or free ions, against all-electron X2C in PySCF in the same functional, with the coupling's operator by our own code. Each isotope below has VASP's error in a for the worst test with s-like spin, and for the worst with pure p or d spin, whose a comes from polarisation alone, where there was such a test. Those errors are percentages of the all-electron HSE06 value, and a positive one lies on the side away from zero. With p or d spin, much of r²SCAN's and PBEsol's difference from HSE06 in a is this error in the core's treatment, so b and the atoms' spins compare the functionals more fairly. The field gradients weren't tested in that way. Quadrupole couplings of B, Zn, Ga, Ge and In may be somewhat off. Searching 61 defects again, with three times the random moves, found a lower state at 7 of their 183 stable charges (4%).", "definitions": "Couplings are for H = S·A·I, with the state's whole spin S, and include the sign of the isotope's magnetic moment. The isotropic part a is the contact term. The axial part b is half of the dipolar principal value of largest size, so an axial tensor has a + 2b along its axis and a − b across it. At g = 2, 28.0 MHz splits a line by 1 mT. Vzz is the electric field gradient's principal value of largest size, and η is |Vxx − Vyy|/|Vzz|. In the methods other than HSE06, b and Vzz are from the principal values whose axes lie nearest to HSE06's. An atom's spin is the net spin, in electrons, of all the space that is nearer to it than to any other atom, so a vacancy's is shared among its neighbours. The parts by angular momentum are those within its PAW sphere, which misses much of a diffuse orbital and can take in some of a neighbour's. Places are in Å from the defect's middle. They and the axes are in the Cartesian frame of the primitive cell below. A small v is a vacancy.", "notes": ["In the search this charge was never the lowest, at any Fermi level in the gap, so it would be seen only out of equilibrium, as after light or irradiation.", "No a is given in r²SCAN for Ta. In the other methods it may be well off too, through the PAW file. ", "A small a of Zr is rough, and wasn't used in finding the point group. The couplings were calculated with VASP's fine grid doubled. "], "structure_in_HSE06": {"in_words": "One Mg lies on a 7-fold site of Zr, with 7 O at 2.08 to 2.59 Å. One Ta lies on a 7-fold site of Zr, with 7 O at 1.87 to 2.29 Å. Those two atoms are 3.79 Å apart.", "atoms_as_element_x_y_z_spin": ["Mg 1.45 -1.19 -0.27 0.00", "Ta -1.45 1.19 0.27 0.00", "O -0.34 -0.13 -0.45 0.00", "O 0.15 2.33 0.57 0.00", "O -2.11 2.63 -1.05 0.00", "O -0.75 0.59 2.11 0.00", "O -2.97 0.14 1.20 0.00", "O 0.61 -2.08 -1.99 0.03", "O 2.13 0.12 1.27 0.00", "O 2.58 0.23 -1.40 0.00", "O 0.19 -2.73 0.62 0.88", "O -2.61 0.19 -1.35 0.00", "O 3.04 -2.49 -1.15 0.00", "O -2.56 2.76 1.51 0.00", "O 2.63 -2.53 1.60 0.00"]}, "spin_on_all_atoms_by_element": {"HSE06": {"Mg": 0.0, "O": 1.03, "Ta": 0.0, "Zr": -0.03}, "DD-PBE0": {"Mg": 0.0, "O": 1.03, "Ta": 0.0, "Zr": -0.03}, "r²SCAN": {"Mg": 0.0, "O": 1.04, "Ta": 0.0, "Zr": -0.03}, "PBEsol": {"Mg": 0.0, "O": 1.04, "Ta": 0.0, "Zr": -0.04}}, "isotopes": {"²⁵Mg": {"I": "5/2", "γ/2π_MHz/T": -2.608, "Q_barn": 0.199, "natural_abundance_percent": 10.0, "tests_on_radicals": {"with s-like spin": {"all_electron_a_in_HSE06_MHz": -177, "VASP's_error_percent": {"HSE06": 0, "r²SCAN": -6, "PBEsol": 0}}, "VASP's_error_in_b_in_HSE06_percent": 1}}, "¹⁸¹Ta": {"I": "7/2", "γ/2π_MHz/T": 5.163, "Q_barn": 3.17, "natural_abundance_percent": 99.988, "tests_on_radicals": {"with pure d spin": {"all_electron_a_in_HSE06_MHz": -978, "VASP's_error_percent": {"HSE06": 28, "r²SCAN": 41, "PBEsol": 19}}}}, "¹⁷O": {"I": "5/2", "γ/2π_MHz/T": -5.774, "Q_barn": -0.0256, "natural_abundance_percent": 0.038, "tests_on_radicals": {"with s-like spin": {"all_electron_a_in_HSE06_MHz": -275, "VASP's_error_percent": {"HSE06": 3, "r²SCAN": 15, "PBEsol": 6}}, "with pure p spin": {"all_electron_a_in_HSE06_MHz": -58.8, "VASP's_error_percent": {"HSE06": 5, "r²SCAN": 69, "PBEsol": 19}}, "VASP's_error_in_b_in_HSE06_percent": 2}}, "⁹¹Zr": {"I": "5/2", "γ/2π_MHz/T": -3.975, "Q_barn": -0.176, "natural_abundance_percent": 11.22, "tests_on_radicals": {"with pure d spin": {"all_electron_a_in_HSE06_MHz": 241, "VASP's_error_percent": {"HSE06": 16, "r²SCAN": 58}}, "with s-like spin": {"all_electron_a_in_HSE06_MHz": -255, "VASP's_error_percent": {"HSE06": -12, "r²SCAN": -9, "PBEsol": -10}}, "VASP's_error_in_b_in_HSE06_percent": 0}}}, "about_the_shells": "No symmetry was imposed on the runs. The approximate point group has those of the crystal's operations that keep the nearby atoms within 0.07 Å (0.2 Å in a flexible network, if its bonds match), and the main spins and their couplings within 15%, in HSE06 or on a mesh if one was run. Spins and tensors are averaged over it, since the supercell and its k-point often have less symmetry than the defect. Where they split like nuclei by more than that, the group found is too low. A shell is the nuclei of one element that lie about as far from the defect's middle and whose principal values match within about 5% of the largest, by symmetry or by chance. Its values are their mean, and its place, neighbours and axis are those of one of them. Only the defect's own atoms, those with the most spin and the most strongly coupled are given, and none that lies nearly as close to the defect's image in the next cell. The values are for one frozen structure, whose spin can be gathered on fewer atoms than ESR finds. A real centre that hops or tunnels between like distortions shows their average, and one on another of the host's sites may differ.", "approximate_point_group": "C1", "shells": [{"nucleus": "²⁵Mg", "count": 1, "role": "the defect's own", "place_Å": "1.45 -1.19 -0.27", "from_the_nearest_atom_with_the_most_spin_Å": 2.18, "neighbours": "6 O at 2.08 to 2.24 Å", "spin_on_each_atom": {"HSE06": -0.003, "DD-PBE0": -0.003, "r²SCAN": -0.004, "PBEsol": -0.003}, "spin_in_its_sphere_in_HSE06": {"s": -0.001, "p": -0.001}, "isotropic_a_MHz": {"HSE06": 2.12, "DD-PBE0": 2.11, "r²SCAN": 2.13, "PBEsol": 2.1}, "axial_b_MHz": {"HSE06": -0.26, "DD-PBE0": -0.26, "r²SCAN": -0.21, "PBEsol": -0.19}, "principal_values_in_HSE06_MHz": [2.39, 2.38, 1.6], "axis_of_b_in_HSE06": "0.56 0.75 -0.36", "quadrupole_coupling_eQVzz/h_MHz": {"HSE06": -4.72, "DD-PBE0": -4.64, "r²SCAN": -4.49, "PBEsol": -4.03}, "η_in_HSE06": 0.9}, {"nucleus": "¹⁸¹Ta", "count": 1, "role": "the defect's own", "place_Å": "-1.45 1.19 0.27", "from_the_nearest_atom_with_the_most_spin_Å": 4.26, "neighbours": "7 O at 1.87 to 2.29 Å", "spin_on_each_atom": {"HSE06": 0.0, "DD-PBE0": 0.0, "r²SCAN": 0.0, "PBEsol": -0.001}, "isotropic_a_MHz": {"HSE06": -0.34, "DD-PBE0": -0.35, "PBEsol": -1.5}, "axial_b_MHz": {"HSE06": -0.11, "DD-PBE0": -0.11, "r²SCAN": -0.12, "PBEsol": -0.12}, "principal_values_in_HSE06_MHz": [-0.55, -0.26, -0.2], "axis_of_b_in_HSE06": "0.81 0.45 0.38"}, {"nucleus": "¹⁷O", "count": 1, "role": "the one with the most spin in HSE06", "place_Å": "0.19 -2.73 0.62", "neighbours": "1 Mg at 2.18 Å and 2 Zr at 2.20 to 2.26 Å", "spin_on_each_atom": {"HSE06": 0.876, "DD-PBE0": 0.856, "r²SCAN": 0.797, "PBEsol": 0.634}, "spin_in_its_sphere_in_HSE06": {"s": 0.012, "p": 0.69}, "isotropic_a_MHz": {"HSE06": -43.9, "DD-PBE0": -40.5, "r²SCAN": -90.9, "PBEsol": -22.6}, "core's_part_of_a_in_HSE06_MHz": 109, "axial_b_MHz": {"HSE06": -128, "DD-PBE0": -125, "r²SCAN": -118, "PBEsol": -91.7}, "principal_values_in_HSE06_MHz": [-299, 84.0, 83.3], "axis_of_b_in_HSE06": "-0.51 0.55 0.66", "quadrupole_coupling_eQVzz/h_MHz": {"HSE06": -15.1, "DD-PBE0": -14.8, "r²SCAN": -13.7, "PBEsol": -10.2}, "η_in_HSE06": 0.08}, {"nucleus": "¹⁷O", "count": 1, "place_Å": "-0.18 -2.06 3.14", "from_the_nearest_atom_with_the_most_spin_Å": 2.64, "neighbours": "3 Zr at 2.06 to 2.22 Å", "spin_on_each_atom": {"HSE06": 0.06, "DD-PBE0": 0.067, "r²SCAN": 0.08, "PBEsol": 0.099}, "spin_in_its_sphere_in_HSE06": {"s": 0.002, "p": 0.055}, "isotropic_a_MHz": {"HSE06": -14.5, "DD-PBE0": -14.0, "r²SCAN": -18.3, "PBEsol": -10.3}, "core's_part_of_a_in_HSE06_MHz": 8.91, "axial_b_MHz": {"HSE06": -10.6, "DD-PBE0": -11.5, "r²SCAN": -13.5, "PBEsol": -15.4}, "principal_values_in_HSE06_MHz": [-35.8, -4.05, -3.62], "axis_of_b_in_HSE06": "-0.13 -0.05 0.99", "quadrupole_coupling_eQVzz/h_MHz": {"HSE06": -1.4, "DD-PBE0": -1.48, "r²SCAN": -1.61, "PBEsol": -1.77}, "η_in_HSE06": 0.84}, {"nucleus": "¹⁷O", "count": 1, "place_Å": "0.61 -2.08 -1.99", "from_the_nearest_atom_with_the_most_spin_Å": 2.73, "neighbours": "2 Zr at 2.02 Å and 1 Mg at 2.12 Å", "spin_on_each_atom": {"HSE06": 0.031, "DD-PBE0": 0.037, "r²SCAN": 0.053, "PBEsol": 0.081}, "spin_in_its_sphere_in_HSE06": {"s": 0.001, "p": 0.028}, "isotropic_a_MHz": {"HSE06": -5.85, "DD-PBE0": -5.89, "r²SCAN": -9.51, "PBEsol": -5.72}, "core's_part_of_a_in_HSE06_MHz": 4.64, "axial_b_MHz": {"HSE06": -5.76, "DD-PBE0": -6.56, "r²SCAN": -9.08, "PBEsol": -12.6}, "principal_values_in_HSE06_MHz": [-17.4, -0.17, -0.02], "axis_of_b_in_HSE06": "-0.15 -0.44 0.88", "quadrupole_coupling_eQVzz/h_MHz": {"HSE06": 1.06, "DD-PBE0": 1.1, "r²SCAN": 1.26, "PBEsol": 1.4}, "η_in_HSE06": 0.2}, {"nucleus": "¹⁷O", "count": 1, "place_Å": "-0.25 -5.40 -0.47", "from_the_nearest_atom_with_the_most_spin_Å": 2.92, "neighbours": "3 Zr at 2.03 to 2.18 Å", "spin_on_each_atom": {"HSE06": 0.024, "DD-PBE0": 0.026, "r²SCAN": 0.032, "PBEsol": 0.044}, "spin_in_its_sphere_in_HSE06": {"s": 0.001, "p": 0.022}, "isotropic_a_MHz": {"HSE06": -3.91, "DD-PBE0": -3.69, "r²SCAN": -5.49, "PBEsol": -2.58}, "core's_part_of_a_in_HSE06_MHz": 3.56, "axial_b_MHz": {"HSE06": -4.35, "DD-PBE0": -4.69, "r²SCAN": -5.65, "PBEsol": -6.99}, "principal_values_in_HSE06_MHz": [-12.6, 0.61, 0.27], "axis_of_b_in_HSE06": "0.47 0.88 0.01", "quadrupole_coupling_eQVzz/h_MHz": {"HSE06": -0.89, "DD-PBE0": -0.89, "r²SCAN": -0.94, "PBEsol": -0.94}, "η_in_HSE06": 0.54}, {"nucleus": "⁹¹Zr", "count": 1, "place_Å": "-1.55 -4.03 0.27", "from_the_nearest_atom_with_the_most_spin_Å": 2.2, "neighbours": "7 O at 2.03 to 2.27 Å", "spin_on_each_atom": {"HSE06": -0.012, "DD-PBE0": -0.012, "r²SCAN": -0.014, "PBEsol": -0.012}, "spin_in_its_sphere_in_HSE06": {"s": -0.003, "p": -0.001, "d": -0.009}, "isotropic_a_MHz": {"HSE06": 11.1, "DD-PBE0": 10.7, "r²SCAN": 10.8, "PBEsol": 8.61}, "axial_b_MHz": {"HSE06": 0.65, "DD-PBE0": 0.61, "r²SCAN": 0.59, "PBEsol": 0.41}, "principal_values_in_HSE06_MHz": [12.4, 10.6, 10.3], "axis_of_b_in_HSE06": "0.76 0.65 0.04", "quadrupole_coupling_eQVzz/h_MHz": {"HSE06": 17.3, "DD-PBE0": 16.9, "r²SCAN": 15.7, "PBEsol": 13.1}, "η_in_HSE06": 0.67}, {"nucleus": "⁹¹Zr", "count": 1, "place_Å": "1.07 -3.58 2.52", "from_the_nearest_atom_with_the_most_spin_Å": 2.26, "neighbours": "7 O at 2.06 to 2.26 Å", "spin_on_each_atom": {"HSE06": -0.013, "DD-PBE0": -0.013, "r²SCAN": -0.014, "PBEsol": -0.012}, "spin_in_its_sphere_in_HSE06": {"s": -0.003, "p": -0.001, "d": -0.01}, "isotropic_a_MHz": {"HSE06": 9.95, "DD-PBE0": 9.55, "r²SCAN": 9.79, "PBEsol": 8.3}, "axial_b_MHz": {"HSE06": 0.45, "DD-PBE0": 0.41, "r²SCAN": 0.37, "PBEsol": 0.21}, "principal_values_in_HSE06_MHz": [10.8, 9.83, 9.17], "axis_of_b_in_HSE06": "0.27 -0.48 0.83", "quadrupole_coupling_eQVzz/h_MHz": {"HSE06": -30.3, "DD-PBE0": -30.0, "r²SCAN": -29.2, "PBEsol": -27.9}, "η_in_HSE06": 0.42}], "agreement_between_methods": {"about": "Each is against HSE06. The overlap is 1 − Σ|s − s′|/Σ(|s| + |s′|) over all atoms, and is 1 where their spins are the same. The counts and the mean are over the shells above that have a principal value of 5 MHz or more in HSE06, and the mean is of the changes' sizes, in the principal value whose axis lies nearest to that of HSE06's largest. DD-PBE0 has nearly HSE06's share of exact exchange in this host, so their agreement is little test.", "DD-PBE0": {"overlap_of_the_atoms'_spins": 0.98, "shells_with_the_same_sign_of_a": "6 of 6", "same_strongest_shell": true, "mean_change_in_the_largest_principal_value_percent": 5}, "r²SCAN": {"overlap_of_the_atoms'_spins": 0.92, "shells_with_the_same_sign_of_a": "6 of 6", "same_strongest_shell": true, "mean_change_in_the_largest_principal_value_percent": 22}, "PBEsol": {"overlap_of_the_atoms'_spins": 0.77, "shells_with_the_same_sign_of_a": "6 of 6", "same_strongest_shell": true, "mean_change_in_the_largest_principal_value_percent": 33}}, "host_crystal": {"space_group": "P2_1/c", "primitive_cell_Å": ["5.1534 0.0000 -0.0098", "0.0000 5.2249 0.0000", "-0.8617 0.0000 5.2606"], "supercell_matrix": [[-1, -2, -1], [1, -2, 1], [-2, 1, 1]], "nearest_image_Å": 12.5}, "run_times": ["a rough start in PBEsol or PBEsol+U, an HSE06 relaxation, and the couplings in HSE06 and then in the three other methods, in VASP (144 atoms): 12,019 s on 16 vCPUs (AMD EPYC)."]}